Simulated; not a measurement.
{"formula": "Ba6Ge25", "space_group": "P4_132", "property": "a calculation that gave no result", "of": "relaxed structure and ground state", "method": {"name": "optB86b-vdW", "program": "VASP 6.6.1", "in_general": "The crystal is relaxed with density functional theory in VASP, a plane-wave PAW code, using optB86b-vdW, a nonlocal van der Waals functional, with spin. DFT starts from a learned potential's guess (PET-MAD or PET-OMat) where that lies near the starting structure, and from the starting structure too where the guess goes far. A few collinear magnetic orders are tried wherever a moment survives, and the relaxation keeps the starting symmetry unless such an order lowers it. All this is at 0 K, for perfectly ordered crystals, without zero-point energy, spin–orbit coupling or a Hubbard U. VASP gives the energies, forces and stresses, and our own optimiser moves the atoms and the cell, with the stress corrected for the finite cutoff."}, "notes": ["Its times may leave out other runs that it had begun."], "structure": {"relaxed_in": null, "starting_structure": "a measured one from the Crystallography Open Database", "before_relaxation": {"space_group": "P4_132", "cell": {"a": 14.556}, "sites": [["Ba", "4a", 0.375, 0.375, 0.375], ["Ba", "8c", 0.0607, 0.0607, 0.0607], ["Ba", "12d", 0.125, 0.1887, 0.4387], ["Ge", "8c", 0.2182, 0.2182, 0.2182], ["Ge", "8c", 0.8249, 0.8249, 0.8249], ["Ge", "12d", 0.125, 0.8309, 0.0809], ["Ge", "24e", 0.0001, 0.2962, 0.0429], ["Ge", "24e", 0.0101, 0.3767, 0.3147], ["Ge", "24e", 0.0834, 0.5847, 0.6468]]}}, "notes_on_the_results": {"notes": ["It was stopped before it finished."]}, "run_times": {"this_calculation": ["The learned potential PET-MAD, first guess at the structure, which DFT may not use (124 atoms): 21 s on 4 vCPUs (AMD EPYC).", "VASP, optB86b-vdW single point (124 atoms, 4 k-points, spin-polarised, light settings): 77 min on 32 vCPUs (AMD EPYC).", "The learned potential PET-OMat, finite-difference Hessian to precondition DFT's relaxation (124 atoms): 22 s on 4 vCPUs (AMD EPYC).", "VASP, optB86b-vdW relaxation, unfinished (124 atoms, 2×2×2 k-mesh): 10 h on 32 vCPUs (AMD EPYC).", "Together these used 361 vCPU-hours."]}}